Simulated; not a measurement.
{"formula": "Y4PdS3", "space_group": "Cmmm", "property": "optical response and colour of a metal", "method": {"name": "r²SCAN", "program": "dft", "known_error": "In our tests on 21 metals, its reflectance near 633 nm missed the measured one by 4 percentage points in the median, but by 19 to 28 in copper, TiN and AuAl₂, and in an earlier test by 38 in VN."}, "notes": ["The spectrum is that of independent particles, without local fields or spin–orbit coupling. The free electrons' damping isn't calculated, but taken as 0.1 eV. The transitions between bands are smeared by 0.1 eV, and their lifetimes, which would smooth peaks and dips, are left out.", "A reflectance is a flat surface's at normal incidence, and the colour is that of its mirror reflection in daylight. They and ε are means over polarisations. The film is free-standing and has that mean ε, and the sunlight is AM1.5G. The sphere is far smaller than the wavelength, and a value for a range is a mean over photon energy.", "The lowest plasmon is taken as the first energy at which ε₁ rises through zero with an ε₂ under 2, or under 5 if that zero is sharp. The strongest peak of energy loss can lie far higher. Over 8 eV ε₁ often grazes zero, so the plasmon can be many eV wide, and another zero could have counted. Its energy hasn't been tested against measurement."], "values": {"unscreened_plasma_energy_of_free_electrons_eV": 3.08, "least_unscreened_plasma_energy_over_polarisations_eV": 2.83, "polarisation_of_plasmon_and_onset": "along a", "lowest_plasmon_eV": 12.88, "interband_onset_eV": null, "reflectance_percent": {"450 nm": 35, "550 nm": 37, "633 nm": 41, "650 nm": 40}, "permittivity_at_633_nm": {"ε1": 0.24, "ε2": 9.3}, "interband_ε2": {"0.5 eV": 41, "0.75 eV": 33, "1 eV": 25, "1.25 eV": 17, "1.5 eV": 11, "2 eV": 9.1, "3 eV": 4.8, "5 eV": 5.2}, "colour_CIELAB": {"L*": 68, "a*": 1, "b*": 4, "C*": 4}, "sunlight_absorbed_by_an_opaque_piece_percent": 50, "daylight_through_a_10_nm_film_percent": 46, "width_of_hyperbolic_range_eV": 0.0, "absorption_of_a_small_sphere_in_water_um2_per_um3": {"400 to 700 nm": 28, "700 to 1350 nm": 11}, "mean_interband_ε2_from_800_to_2500_nm": 25}, "structure": {"cell": {"a": 8.008, "b": 11.254, "c": 3.901}, "sites": [["Y", "4g", 0.2504, 0, 0], ["Y", "4j", 0, 0.2476, 0.5], ["Pd", "2c", 0.5, 0, 0.5], ["S", "2d", 0, 0, 0.5], ["S", "4e", 0.25, 0.25, 0]], "relaxed_in": "r²SCAN", "starting_structure": "a calculated one from the Alexandria database"}, "ground_state": {"method": "r²SCAN", "program": "dft", "energy_above_hull_meV_per_atom": 42, "magnetic_order": "none"}, "notes_on_the_results": {"notes": ["The free electrons' plasma energy is 3.08 eV (3.5 along a, 2.8 along b and 2.9 along c). The plasmon is given for light polarised along a, where the crystal conducts best. That polarisation's ε₁ first rises through zero at 2.16 eV, but with an ε₂ of 6.3 that is too damped to count as a plasmon. The lowest zero that is sharp, or has little loss, is the plasmon at 12.88 eV.", "Up to 8 eV, the mean ε₂ of the transitions between bands has a local peak of 7.6 at 6.4 eV. For light polarised along a, the ε₂ of the transitions between bands is already over 1 at 0.3 eV, the lowest energy that is looked at, so no onset is given. A clear window, in which it stays under 1 just above the plasmon, is looked for only where the plasmon lies under 5 eV.", "At 633 nm, by axis, ε is −2.1 + 7.9i along a, 0.73 + 12i along b and 2.1 + 7.7i along c. Depending on the polarisation, it reflects 45% along a, 44% along b and 33% along c, a contrast of 12 points.", "Between 0.5 and 5 eV, a small sphere of it in water absorbs with its most prominent peak at 2.95 eV, where its cross-section for each volume is 40 μm² per μm³ and ε is 0.17 + 4.5i for the polarisation that absorbs most. The sphere's plasmon needs ε₁ near −3.5 and a small ε₂.", "From 6.53 eV to 7.54 eV, ε₁ is negative for one polarisation and positive for another, and that is the widest of several such stretches. But to count as hyperbolic it has to be larger in size than ε₂ in both, and no such range is 0.05 eV wide. Within that stretch it comes nearest at 6.80 eV, where ε is 0.74 + 6.2i along a, 2.0 + 5.5i along b and −0.60 + 6.6i along c."]}, "run_times": {"this_property": ["r²SCAN single point with independent-particle optics (8 atoms, 336 k-points, 168-point k-mesh for the optics, 116 bands, k·p interpolation between the k-points): 56 s on 4 vCPUs (AMD EPYC)."]}}